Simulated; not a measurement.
{"formula": "GdOBr", "space_group": "P4/nmm", "property": "band gap and magnetic moments under pressure", "method": {"name": "r²SCAN+rVV10, from cells of slightly less and more volume with the shape and atoms relaxed, at 0 K", "program": "dft", "known_error": "In our tests of r²SCAN on nine mostly stiff crystals without moments, the gap's dE/d ln V was on average 1.0 eV from the measured one and its dE/dP 7 meV per GPa, though a soft crystal's error per GPa can be many times that, and those tests say nothing of a magnet's slopes."}, "notes": ["Its molecules, chains or layers are only weakly bound to one another, so the modulus, and any slope per GPa, is rough.", "The remaining notes are on the crystal's structure and ground state.", "The gap in r²SCAN+rVV10 is typically 20 to 30% too narrow, by our tests.", "r²SCAN+rVV10 can choose the wrong magnetic order, or give one to a crystal that really has none."], "caution": "Some of these results are doubtful; see the notes after them.", "structure": {"origin_choice": 2, "cell": {"a": 3.883, "c": 8.094}, "sites": [["Gd", "2c", 0.25, 0.25, 0.1434], ["O", "2a", 0.75, 0.25, 0], ["Br", "2c", 0.25, 0.25, 0.6596]], "relaxed_in": "r²SCAN+rVV10", "starting_structure": "a calculated one from the Materials Project"}, "values": {"gap_slope_with_pressure_meV_per_GPa": null, "gap_slope_with_log_volume_eV": null, "least_direct_gap_slope_with_log_volume_eV": null, "log_moment_slope_with_log_volume": 0.01, "hydrostatic_bulk_modulus_GPa": 24.7}, "ground_state": {"method": "r²SCAN+rVV10", "program": "dft", "energy_above_hull_meV_per_atom": 0, "band_gap_eV": 4.21, "magnetic_order": "antiferromagnetic"}, "notes_on_the_results": {"notes": ["With 2% less and more volume (steps of 0.02 in ln V), and the shape and atoms relaxed, in the same magnetic order, the pressure changes by +0.53 and −0.46 GPa, which is a bulk modulus of 24.7 GPa. Each 1% of volume changes a by 0.01% and c by 0.98%.", "The r²SCAN+rVV10 gap changes by +1 meV when squeezed and by +12 meV when stretched. Those make no single slope. The squeezed side alone gives a dE/d ln V of −0.05 eV and the stretched side 0.61, and neither counts as a result.", "The least direct gap changes by +1 meV when squeezed and by +12 meV when stretched. Those make no single slope. The squeezed side alone gives a dE/d ln V of −0.05 eV and the stretched side 0.61, and neither counts as a result.", "The integral of the spin density's size, which is 2.36 μB per atom, changes by −0.01% when squeezed and by +0.01% when stretched, so d ln m/d ln V is 0.01."]}, "run_times": {"this_property": ["r²SCAN+rVV10 relaxation in a fixed cell, 5 runs (6 atoms, 294 k-points, spin-polarised): from 11 s (1 step) to 20 s (4 steps) on 16 vCPUs (AMD EPYC), summing to 67 s.", "r²SCAN+rVV10 single point with band energies, 3 runs (6 atoms, 294 k-points, bands at 26 k-points, spin-polarised): 16 to 17 s each on 4 vCPUs (AMD EPYC), summing to 49 s.", "Together these used 21 vCPU-minutes."]}}